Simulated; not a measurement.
{"formula": "SrLaAlO4", "space_group": "I4mm", "property": "electronic permittivity and Born charges", "method": {"name": "HSE06 perturbation theory, with the ions held, on the structure from r²SCAN", "program": "dft", "known_error": "In our tests of HSE06 on 19 crystals without moments, the electronic permittivity was typically 2% from the measured one, and at worst 35% too low."}, "notes": ["The indices and the reflectance, at normal incidence, hold well below the gap and above the vibrations, and the polarisability is by Clausius and Mossotti's relation. A single permittivity is a mean over directions, and the single index and the reflectance follow from the mean electronic permittivity. The principal indices are listed lowest first, and the birefringence is their spread.", "Tensors have x along a and y in the plane of a and b, and a Born tensor is that of the atom at its site's listed position, with a row for each direction of the field. An element's sites are numbered in the structure's order.", "The structure's stability wasn't tested in HSE06.", "The remaining notes are on the crystal's structure and ground state.", "The gap in r²SCAN is typically 20 to 30% too narrow, by our tests."], "structure": {"cell": {"a": 3.766, "c": 12.512}, "sites": [["Sr", "2a", 0, 0, 0], ["La", "2a", 0, 0, 0.2838], ["Al", "2a", 0, 0, 0.6365], ["O", "2a", 0, 0, 0.4795], ["O", "2a", 0, 0, 0.8028], ["O", "4b", 0, 0.5, 0.1461]], "relaxed_in": "r²SCAN", "starting_structure": "a calculated one from the Materials Project"}, "values": {"electronic_permittivity": 3.83, "refractive_index": 1.96, "principal_refractive_indices": [1.951, 1.952, 1.967], "birefringence": 0.016, "reflectance_below_the_gap": 0.105, "electronic_polarisability_Å3_per_formula_unit": 10.3, "electronic_permittivity_tensor": [[3.81, 0, 0], [0, 3.81, 0], [0, 0, 3.87]], "born_charges_e": [{"site": "Sr", "mean": 2.51, "tensor": [[2.4, 0, 0], [0, 2.4, 0], [0, 0, 2.73]]}, {"site": "La", "mean": 4.02, "tensor": [[4.01, 0, 0], [0, 4.01, 0], [0, 0, 4.03]]}, {"site": "Al", "mean": 3.02, "tensor": [[2.98, 0, 0], [0, 2.98, 0], [0, 0, 3.09]]}, {"site": "O1", "mean": -2.4, "tensor": [[-1.99, 0, 0], [0, -1.99, 0], [0, 0, -3.23]]}, {"site": "O2", "mean": -2.48, "tensor": [[-2.6, 0, 0], [0, -2.6, 0], [0, 0, -2.24]]}, {"site": "O3", "mean": -2.33, "tensor": [[-2.47, 0, 0], [0, -2.33, 0], [0, 0, -2.19]]}]}, "measured": ["Measured on SrLaAlO4 (tetragonal, I4/mmm): electronic permittivity 4.2 (along a, infrared reflectance).", "Measured on SrLaAlO4 (tetragonal, I4/mmm): electronic permittivity 4.2 (along c, infrared reflectance).", "Measured on SrLaAlO4 (I4/mmm): refractive index 1.9865 (at 589 nm, greatest principal value).", "Measured on SrLaAlO4 (alloy, I4/mmm): refractive index 1.9754 (in the basal plane, ellipsometry at 488 nm).", "Measured on SrLaAlO4 (alloy, I4/mmm): refractive index 1.996 (along c, ellipsometry at 488 nm)."], "ground_state": {"method": "r²SCAN", "program": "dft", "energy_above_hull_meV_per_atom": 5, "magnetic_order": "none"}, "notes_on_the_results": {"notes": ["The remaining notes are on the crystal's structure and ground state.", "The crystal lies 5 meV per atom above another structure of this formula, one from our own calculations in space group C2/m."]}, "run_times": {"this_property": ["HSE06 single point (7 atoms, 32 k-points): 8 s on 16 vCPUs (AMD EPYC).", "HSE06 DFPT permittivity and Born charges with their ground state (7 atoms, 32 k-points, further k-points of its own for the field's response): 23 s on 16 vCPUs (AMD EPYC).", "Together these used 8.3 vCPU-minutes."]}}